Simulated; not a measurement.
{"formula": "NaCuRe2O8", "space_group": "C2/m", "property": "relaxed structure and formation energy", "method": {"name": "r²SCAN", "program": "our DFT code", "known_error": "On oxides and halides in our tests, it missed measured formation enthalpies by 0.07 eV per atom and volumes by 1% on average. Its competing phases and elements may have used any of our builds. Put on one zero, their energies agreed within 0.13 meV per atom in nine of ten, but about one magnetic run in fifty ended in another state."}, "notes": ["The values with spin–orbit coupling rest on a further run, with no atom moved. All the others leave it out. In our tests on six compounds, our DFT code and VASP differed by 0.01 eV per atom on average in the coupling's effect on the formation energy.", "The hull is built from a list of measured and predicted phases of these elements, in the same method. Most of those were relaxed by a learned potential and then loosely by DFT, which in a few left the potential's cell as it was.", "In our tests the cohesive energies of 22 transition metals missed by 0.4 eV per atom on average, and a compound carries its elements' errors in proportion.", "A label such as O1 counts that element's sites, in the structure's order.", "The formation energy is relative to bcc Na, fcc Cu, hcp Re and O₂ molecules.", "Our list of phases has no other structure of this formula, so none was compared.", "r²SCAN binds monovalent Cu in oxides too weakly against divalent Cu and the metal, by about 0.1 eV for each Cu atom in our test against measurement. So it makes Cu₂O unstable against CuO and Cu, though the real one is stable.", "r²SCAN puts Cu's and Ag's filled d levels too high, so such a compound's gap is typically 0.8 to 1.5 eV too narrow, and can close."], "values": {"formation_energy_eV_per_atom": -1.632, "energy_above_hull_meV_per_atom": 78, "cohesive_energy_eV_per_atom": 5.2, "band_gap_eV": 1.18, "gap_is_direct": true, "least_direct_gap_eV": 1.18, "density_g_per_cm3": 5.35, "volume_Å3_per_atom": 15.19, "magnetic_order": "none", "formation_energy_with_spin_orbit_eV_per_atom": -1.62, "band_gap_with_spin_orbit_eV": 1.16, "least_direct_gap_with_spin_orbit_eV": 1.16, "dimensions_of_bonding": 3, "is_polar": false, "nearest_neighbours_Å": {"Re–O": 1.71, "Cu–O": 2.01, "Na–O": 2.29}, "neighbours": {"Na": "10 O (2 at 2.29, 4 at 3.09 and 4 at 3.12 Å, the nearest two 180° apart)", "Cu": "4 O at 2.01 Å [CuO₄ square]", "Re": "4 O (1 at 1.71, 1 at 1.74 and 2 at 1.75 Å) [ReO₄ tetrahedron]", "O1": "1 Re at 1.74 Å and 1 Na at 2.29 Å", "O2": "1 Re at 1.71 Å and 2 Na at 3.12 Å", "O3": "1 Re at 1.75 Å, 1 Cu at 2.01 Å (Re–O–Cu 131°) and 1 Na at 3.09 Å"}, "shortest_distances_of_other_pairs_Å": {"Cu–Re": 3.42, "Na–Re": 3.77, "Re–Re": 3.98}, "lowest_mixture_of_other_formulas": [{"formula": "NaReO4", "space_group": "I4_1/a", "share_of_atoms": 0.5, "formation_energy_eV_per_atom": -1.983, "structure_is_from": "the Materials Project"}, {"formula": "CuReO4", "space_group": "P2/c", "share_of_atoms": 0.5, "formation_energy_eV_per_atom": -1.437, "structure_is_from": "the Materials Project"}], "energy_above_that_mixture_meV_per_atom": 78}, "structure": {"cell": {"a": 11.425, "b": 5.566, "c": 6.482, "beta": 117.79}, "sites": [["Na", "2a", 0, 0, 0], ["Cu", "2d", 0, 0.5, 0.5], ["Re", "4i", 0.1967, 0, 0.6682], ["O", "4i", 0.1638, 0, 0.3778], ["O", "4i", 0.3647, 0, 0.8425], ["O", "8j", 0.1219, 0.251, 0.7194]], "relaxed_in": "r²SCAN", "before_relaxation": {"source": "a calculated one from the Alexandria database", "space_group": "C2/m", "cell": {"a": 12.468, "b": 5.651, "c": 6.937, "beta": 122.88}, "sites": [["Na", "2a", 0, 0, 0], ["Cu", "2d", 0, 0.5, 0.5], ["Re", "4i", 0.1963, 0, 0.6654], ["O", "4i", 0.1589, 0, 0.381], ["O", "4i", 0.3616, 0, 0.8565], ["O", "8j", 0.1269, 0.2526, 0.7071]]}}, "notes_on_the_results": {"notes": ["DFT reaches this structure both by itself and after a learned potential has taken the relaxation's first steps. No distortion of lower symmetry was looked for, except any that an order of spins or orbitals brings, so the crystal may be unstable against one.", "Through its 10 O, Na shares edges with 2 Na and 2 Re, and corners with 4 Cu and 6 Re. Through its 4 O, Cu shares corners with 4 Na and 4 Re. Through its 4 O, Re shares an edge with 1 Na, and corners with 3 Na and 2 Cu.", "No moments survive from a start with parallel spins.", "The band gap is direct, at the zone-boundary point k = (0.5, 0.5, −0.5). Here k is in the reciprocal axes of the conventional cell."]}, "run_times": {"relaxation_and_ground_state": ["The learned potential PET-MAD, first guess at the structure, which DFT may not use (12 atoms): 15 s on 4 vCPUs (AMD EPYC).", "Our DFT code, r²SCAN single point, 3 runs (12 atoms): from 10 s (36 k-points) to 14 s (48 k-points, spin-polarised) on 4 vCPUs (Intel Xeon), summing to 37 s.", "Our DFT code, r²SCAN relaxation, 3 runs (12 atoms): from 7 s (36 k-points, 3 steps) to 30 s (48 k-points, 9 steps) on 4 vCPUs (Intel Xeon), summing to 66 s.", "Our DFT code, r²SCAN relaxation (12 atoms, 240 k-points, 2 steps): 6 s on 16 vCPUs (Intel Xeon).", "Our DFT code, r²SCAN single point with band energies (12 atoms, 48 k-points, bands at 117 k-points): 8 s on 16 vCPUs (Intel Xeon).", "Our DFT code, r²SCAN single point with band energies (12 atoms, 48 k-points, bands at 38 k-points): 10 s on 4 vCPUs (Intel Xeon).", "Our DFT code, r²SCAN+SOC single point with band energies (12 atoms, 36 k-points, bands at 11 k-points): 4 s on 16 vCPUs (AMD EPYC).", "Together these used 13 vCPU-minutes."]}}